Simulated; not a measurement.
{"formula": "UO2Cl2", "space_group": "Pnma", "property": "point defect", "of": {"defect": "interstitial H"}, "method": {"name": "DD-RSH-CAM supercell at one k-point, with the atoms held where r²SCAN left them after a search in PBEsol, and corrected for its size", "program": "VASP 6.6.1, with our DFT code for the band gap and the permittivities, and pydefect 0.10.1 for the correction"}, "notes": ["Charges from +1 to −1 were calculated, in a supercell of 60 atoms whose images lie 10.3 Å apart. There, at one mean-value k-point, away from Γ, VASP relaxed twelve defect structures with PBEsol, and then, with r²SCAN, the best at each charge that the defect held. A relaxation stops, often at its first step in the second functional, once it is predicted to gain under 4 meV more in the first or 8 meV in the second, and that gain is counted. One that runs out of steps may have up to 50 meV left. The size correction (after Kumagai and Oba) uses a static permittivity of 5.3 to 14.3 by axis.", "Only its likeliest places were calculated, so a lower one may have been missed. Only the nearest neighbours are listed, so longer bonds may be left out.", "The remaining notes are on the crystal's structure and ground state.", "Where empty 5f levels set the gap, that in r²SCAN can be far narrower than a hybrid functional's, and we haven't tested it against measurement.", "With spin–orbit coupling a gap in r²SCAN is usually too narrow, so it needn't be nearer the real one than the gap without."], "caution": "Some of these results are doubtful; see the notes after them.", "values": {"host_band_gap_eV": 5.38, "stable_charges": [1, 0], "transition_levels": [{"charges": "+1/0", "above_valence_band_eV": 1.61, "below_conduction_band_eV": 3.78}]}, "structure": {"cell": {"a": 5.792, "b": 8.471, "c": 8.79}, "sites": [["U", "4c", 0.0665, 0.25, 0.0699], ["O", "4c", 0.2999, 0.25, 0.9449], ["O", "4c", 0.3334, 0.25, 0.2908], ["Cl", "8d", 0.1824, 0.558, 0.1256]], "relaxed_in": "r²SCAN", "starting_structure": "a measured one from the Crystallography Open Database"}, "ground_state": {"method": "r²SCAN", "program": "our DFT code", "energy_above_hull_meV_per_atom": 0, "magnetic_order": "none"}, "notes_on_the_results": {"notes": ["VASP then ran DD-RSH-CAM on three of the defect's structures and on the perfect cell, with the atoms held. Those are the states that were stable in r²SCAN or might become so, and the hybrid hasn't tested any other charge. The valence-band top is the perfect cell's highest level, moved by r²SCAN's step from its k-point to the true top, and the gap of 5.4 eV is DD-RSH-CAM's by our DFT code. These values leave out spin–orbit coupling, which narrows the ground state's gap by 0.34 eV. DD-RSH-CAM's share of exact exchange falls from 100% at short range to 25% at long range, which is the inverse of the crystal's electronic permittivity, and is half way between at 0.4 Å. Where a band edge is made of f levels, DD-RSH-CAM's gap can be far too wide. In our tests of CeO₂ and ThO₂, whose f shells are empty, it is 5.0 and 7.3 eV, where HSE06 gives 3.6 and 6.1.", "As the Fermi level rises through the gap, the defect's charge goes from +1 to 0. (+1/0) lies 1.61 eV above the valence-band top and 3.78 eV below the conduction-band bottom. No negative state was found to be stable in the gap (though the crossing (0/−1) lies only 0.45 eV inside the conduction band).", "Counting from the valence-band top, the study from r²SCAN's energies, in HSE06's gap of 3.4 eV, has (+1/0) at 1.63 eV. That puts (+1/0) 1.80 eV below HSE06's conduction-band bottom.", "At a charge of +1, it has 1 O at 1.00 Å. At a charge of 0, with one unpaired electron and 89% of the atoms' spin on one U, it has 1 O at 0.97 Å.", "At a charge of −1, DD-RSH-CAM leaves a force of 7.8 eV/Å, net of any in the perfect cell, on an atom of a localised state that misses being stable by 0.45 eV, so that state might gain up to some tenths of an eV by relaxing.", "Much of the conduction-band bottom lies on U, whose 5f levels r²SCAN misplaces, so the defect's levels are less sure than usual. In r²SCAN the lowest state at a charge of −1 came from the proton's own structure. From +1 to that state the H stays bonded to O, and the highest filled orbital then has its largest share, 42%, on one U."], "on_the_method": {"known_error": "This sort of defect wasn't checked systematically, but donors' levels deeper than 0.1 eV were 0.4 eV from measured ones on average, and anion vacancies' 0.2 eV."}}, "run_times": {"this_property": ["Our DFT code, r²SCAN DFPT permittivity and Born charges with their ground state (20 atoms, 54 k-points, 96-point k-mesh for the field's response in a reduced basis): 7.9 min on 16 vCPUs (AMD EPYC).", "Our DFT code, RPA@r²SCAN dielectric matrix at one q-point with its ground state (20 atoms, 2 k-points, 1,799 empty bands, 150 eV screening cutoff): 87 s on 16 vCPUs (Intel Xeon).", "Our DFT code, DD-RSH-CAM single point (20 atoms, 36 k-points): 3.5 min on 16 vCPUs (Intel Xeon).", "Our DFT code, DD-RSH-CAM's screened stand-in single point with band energies (20 atoms, 36 k-points, bands at 3 k-points): 4.8 min on 16 vCPUs (Intel Xeon).", "Our DFT code, r²SCAN single point (20 atoms, 24 k-points): 41 s on 4 vCPUs (AMD EPYC).", "Our DFT code, HSE06 single point with band energies (20 atoms, 36 k-points, bands at 3 k-points): 5.5 min on 16 vCPUs (Intel Xeon).", "Our DFT code, r²SCAN single point with band energies (20 atoms, 54 k-points, bands at 4 k-points): 10 s on 4 vCPUs (AMD EPYC).", "Our DFT code, r²SCAN DFPT Γ-point phonons, permittivity and Born charges with their ground state (20 atoms, 54 k-points, 96-point k-mesh for the field's response in a reduced basis): 18 min on 16 vCPUs (Intel Xeon).", "pydefect, finite-size charge corrections, 15 runs: 2 s each on 4 vCPUs, summing to 30 s.", "Its runs, timed or not, include those on the perfect crystal, and the semilocal search for the defect's structures."]}}